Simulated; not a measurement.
{"title": "On fluorinated anatase TiO₂(101), with 10.3 F per nm², one Ti atom takes 1 NMe₂ in exchange for the surface's halide", "sort": "ligand exchange", "process": "A model of a step in thermal atomic layer etching. Materials and reagents are varied systematically, so this pair needn't be a known or workable etch.", "surface": "fluorinated anatase TiO₂(101), with 10.3 F per nm². The reacting atom is one of the top Ti atoms, chosen for its bonds to F. It starts with 4 O and 2 F as neighbours, of which 1 F is terminal.", "notation": "Each energy is that of its equation's right side less the left, so it's negative where energy is released. What isn't in square brackets is a gas. NMe₂ is dimethylamide.", "series": [{"series": "On fluorides and fluorinated surfaces, a metal atom takes 1 NMe₂ in exchange for the surface's halide", "what_changes": "the surface", "here": "fluorinated anatase TiO₂(101), with 10.3 F per nm²"}, {"series": "On fluorinated anatase TiO₂(101), with 10.3 F per nm², one Ti atom takes 1 of an anionic ligand in exchange for the surface's halide", "what_changes": "the ligand", "here": "NMe₂"}, {"series": "On fluorinated anatase TiO₂(101), with 10.3 F per nm², one Ti atom takes one NMe₂ after another", "what_changes": "their number", "here": 1}], "method": {"slab": "The slab was cut from the bulk crystal, with 4 corrugated layers, of which the lowest is held. Some of the top layer's O were each exchanged for two F, at places that were sought with the learned potential PET-MAD and ranked in r²SCAN+rVV10. Its back has the same ending, which is held too. For this record DFT relaxed all but the 42 held atoms of the slab's 156 (Ti₄₈O₈₄F₂₄), in a periodic cell of 11.33 by 10.25 Å at 90° (1.16 nm²) that is 35 Å high.", "dft": "Plane-wave PAW DFT in our DFT code, with a cutoff of 570 eV (around which the plane waves fade out), a 2×2 mesh of k-points shifted from Γ by 0.5 and 0.5 of a step, Gaussian smearing of 0.02 eV and a dipole correction. Each gas is one molecule in a box, at the same cutoff. Structures were converged on r²SCAN+rVV10's own forces, to 0.03 eV/Å unless a doubt says otherwise, by our optimiser, in which a learned potential only chooses the next point. Each energy is then a single point with a search for lower electronic states, magnetic ones included. The values in HSE06-D3(BJ), rev-vdW-DF2, RPBE and ωB97M-V are such single points on r²SCAN+rVV10's structures, and not those methods' own minima or saddles. RPBE has no dispersion term, so can put a state that dispersion binds, as it does a large adsorbed molecule, far too high.", "search": "Each changed surface was searched with the potential PET-MAD-S 1.6, learned from r²SCAN without spin, with D3(BJ) added, in 144 to 576 relaxations from random starts, short hot dynamics, ligands placed anew and hops of anions. Only forms in which every ligand is whole and bonded to the reacting atom, and no other metal atom has moved by over 1.6 Å, were counted. Those counts include a deeper search, from new starts and with more moves of anions, for the surface without its Ti atom and 4 F. The vacancy was also searched without the limit on moves, which found nothing over 0.1 eV below the given form. More starts were then made from these states' forms and their relatives' (with other ligands, or more or fewer, on this slab or a like one), and most were first relaxed and ranked with a second learned potential. Such a start led DFT to the given form of [the surface without its Ti atom and 4 F]. This record's counts and times leave out that ranking, and the starts that weren't kept. Molecules' shapes and spins were searched with the learned potential OrbMol-v2. DFT relaxed the lowest one or few of each, and its own lowest is given. A lower form may exist."}, "known_errors": ["This sort missed our check against the temperatures at which chlorosilanes and TiCl₄ begin to etch fluoride powders, which tests only an order. Over 17 cases, the energy of an atom's whole removal from one flat face in r²SCAN+rVV10 put 28 of 38 like pairs (74%) in the measured order, where the mark was 75% and chance gives 50%. Those cases rest on seven slabs, and no other ligand or sort of surface was tested.", "A search with twice the effort and another seed led DFT to a form of one of the changed surfaces over 0.1 eV lower in 11 of 46 repeated cases (by up to 1.33 eV). Those repeats were made without any deeper search. On halides, slabs with 1.5 to 2.1 times the atoms changed 12 cases' energies by 0.076 eV on average (2.1% of their mean size), and by at most 0.22. VASP, on the same structures and where it found the same total moments, changed 26 cases' energies by 0.035 eV on average (1.3% of their mean size), and by at most 0.18. A finer k-mesh changed 24 cases' energies by 0.007 eV on average (0.2% of their mean size), and by at most 0.08.", "With two or more ligands on the atom, one search alone can miss a far lower form. ", "Molecules and crystals passed our check of the changes between like cases, against measured or tabulated enthalpies, which include the vibrations that these energies lack. r²SCAN+rVV10's mean errors, with their shares of the enthalpies' mean size, were 0.17 eV (5%) for 19 sublimations of halides, 0.10 eV (9%) for 13 gaseous dimers and adducts, 0.31 eV (33%) for 9 gas reactions that each exchange two to four F for Cl (half of it from InF₃ alone) and 0.33 eV (35%) for 4 reactions that form gaseous acetylacetonates. In the first two groups its values mostly lie above the enthalpies. On r²SCAN+rVV10's structures the four shares were 4, 8, 50 and 52% in HSE06-D3(BJ); 11, 10, 39 and 46% in rev-vdW-DF2; 43, 42, 41 and 53% in RPBE; 4, 5, 35 and 24% in ωB97M-V.", "Energies are electronic ones, extrapolated to no smearing, with no zero-point, thermal or entropy terms and no spin–orbit coupling. They hold for this slab and coverage, and the slab's size wasn't varied for this case.", "These are differences between minima. No barrier was calculated, nor any decomposition of the ligands, and each gas is the one written molecule, though some would condense or form larger ones."], "values": [{"quantity": "energy to take up the last ligand from its acid", "definition": "[the starting surface] + HNMe₂ → [the surface with 1 NMe₂ on its Ti atom and 1 F fewer] + HF", "eV": {"r²SCAN+rVV10": 0.36, "HSE06-D3(BJ)": 0.23, "rev-vdW-DF2": 0.33, "RPBE": 0.81}, "agreement": "The 3 methods with dispersion agree on the sign, and span 0.13 eV, or 36% of r²SCAN+rVV10's value. RPBE, without dispersion, has the same sign as r²SCAN+rVV10."}, {"quantity": "energy for the atom to leave with its ligands", "definition": "[the surface with 1 NMe₂ on its Ti atom and 1 F fewer] → [the surface without its Ti atom and 4 F] + TiF₃(NMe₂)", "eV": {"r²SCAN+rVV10": 3.97, "HSE06-D3(BJ)": 4.06, "rev-vdW-DF2": 3.23, "RPBE": 1.21}, "agreement": "The 3 methods with dispersion agree on the sign, and span 0.83 eV, or 21% of r²SCAN+rVV10's value. RPBE, without dispersion, has the same sign as r²SCAN+rVV10."}, {"quantity": "energy for the atom to leave as its plain halide", "definition": "[the starting surface] → [the surface without its Ti atom and 4 F] + TiF₄", "eV": {"r²SCAN+rVV10": 3.5, "HSE06-D3(BJ)": 3.53, "rev-vdW-DF2": 2.78, "RPBE": 1.11, "ωB97M-V": 3.47}, "agreement": "The 4 methods with dispersion agree on the sign, and span 0.75 eV, or 21% of r²SCAN+rVV10's value. RPBE, without dispersion, has the same sign as r²SCAN+rVV10."}, {"quantity": "energy of the whole removal from this site", "definition": "[the starting surface] + HNMe₂ → [the surface without its Ti atom and 4 F] + TiF₃(NMe₂) + HF", "eV": {"r²SCAN+rVV10": 4.32, "HSE06-D3(BJ)": 4.28, "rev-vdW-DF2": 3.56, "RPBE": 2.02, "ωB97M-V": 4.3}, "agreement": "The 4 methods with dispersion agree on the sign, and span 0.76 eV, or 18% of r²SCAN+rVV10's value. RPBE, without dispersion, has the same sign as r²SCAN+rVV10."}, {"quantity": "energy to take up the last ligand from another reagent", "definition": "[the starting surface] + Ga(NMe₂)₃ → [the surface with 1 NMe₂ on its Ti atom and 1 F fewer] + GaF(NMe₂)₂", "eV": {"r²SCAN+rVV10": -0.38, "HSE06-D3(BJ)": -0.45, "rev-vdW-DF2": -0.36, "RPBE": -0.1}, "agreement": "The 3 methods with dispersion agree on the sign, and span 0.09 eV, or 24% of r²SCAN+rVV10's value. RPBE, without dispersion, has the same sign as r²SCAN+rVV10."}, {"quantity": "energy of the whole removal from this site by that reagent", "definition": "[the starting surface] + Ga(NMe₂)₃ → [the surface without its Ti atom and 4 F] + TiF₃(NMe₂) + GaF(NMe₂)₂", "eV": {"r²SCAN+rVV10": 3.59, "HSE06-D3(BJ)": 3.6, "rev-vdW-DF2": 2.87, "RPBE": 1.11, "ωB97M-V": 3.6}, "agreement": "The 4 methods with dispersion agree on the sign, and span 0.73 eV, or 20% of r²SCAN+rVV10's value. RPBE, without dispersion, has the same sign as r²SCAN+rVV10."}], "notes": ["Around the vacancy, 1 of the surface's own O has changed site. That state's energy includes this, on which the methods can differ much."], "states": {"about": "All of these are r²SCAN+rVV10's, unless a key names another method. An atom's number is its place in the cell, and a bonded neighbour is any atom within about 1.3 times the sum of the covalent radii. A slab's gap and edges are those of the whole thin slab at its k-points, surface states and underside included, so they aren't the material's own. Those points omit Γ, so they can overstate even the slab's gap, and serve only to compare states. Where a molecule has no bound empty level, its LUMO is a state of its box. The dipole is the whole cell's, and is positive where its positive end is on top. Numbers differ from state to state. Positions are those of the reacting atom, its ligands and their bonded neighbours, or of the atoms around a vacancy, with the vacuum along +z.", "each": [{"state": "the starting surface", "formula": "Ti₄₈O₈₄F₂₄", "bonded_neighbours_Å": {"Ti144": "F156 1.75, F150 1.99, O138 1.93, O137 1.93, O131 1.97, O118 2.07"}, "bonds_that_tie_it_to_the_surface_Å": {"Ti144": [1.93, 1.93, 1.97, 1.99, 2.07]}, "bader_charges_e": {"Ti144": 2.42}, "gap_eV": {"r²SCAN+rVV10": 2.98, "HSE06-D3(BJ)": 4.13}, "band_edges_from_the_vacuum_eV": {"r²SCAN+rVV10": {"highest_filled": -9.61, "lowest_empty": -6.63}, "HSE06-D3(BJ)": {"highest_filled": -10.48, "lowest_empty": -6.35}}, "dipole_e_Å": -0.02, "positions_Å": "O118 7.54 7.32 17.61; O131 7.54 4.38 18.50; O137 9.43 5.88 19.04; O138 5.65 5.88 19.03; Ti144 7.54 6.17 19.33; F150 7.54 8.07 19.91; F156 7.54 5.75 21.02"}, {"state": "the surface with 1 NMe₂ on its Ti atom and 1 F fewer", "formula": "Ti₄₈C₂H₆NO₈₄F₂₃", "other_starts_relaxed_by_dft_lie_higher_by_eV": [0.0], "bonded_neighbours_Å": {"Ti144": "N156 1.85, O137 1.91, O138 1.99, O131 2.04, O118 2.21, F150 1.99"}, "bonds_that_tie_it_to_the_surface_Å": {"Ti144": [1.91, 1.99, 1.99, 2.04, 2.21]}, "ligands'_bonds_to_metal_atoms_Å": ["NMe₂: N156–Ti144 1.85"], "rise_from_its_starting_place_Å": 0.15, "bader_charges_e": {"Ti144": 2.27, "N156": -1.14, "sum over the ligands": -0.18}, "gap_eV": {"r²SCAN+rVV10": 1.19, "HSE06-D3(BJ)": 2.11}, "band_edges_from_the_vacuum_eV": {"r²SCAN+rVV10": {"highest_filled": -6.85, "lowest_empty": -5.66}, "HSE06-D3(BJ)": {"highest_filled": -7.48, "lowest_empty": -5.37}}, "dipole_e_Å": 0.61, "positions_Å": "O118 7.55 7.34 17.61; O131 7.55 4.35 18.56; O137 9.43 5.85 19.13; O138 5.65 5.88 19.07; Ti144 7.58 6.17 19.47; F150 7.52 8.11 19.92; N156 7.52 5.77 21.28; C157 6.52 6.44 22.10; C158 8.40 4.92 22.06; H159 7.02 7.03 22.88; H160 5.87 5.70 22.58; H161 5.89 7.11 21.51; H162 7.84 4.08 22.47; H163 8.82 5.50 22.90; H164 9.22 4.54 21.46"}, {"state": "HNMe₂", "formula": "C₂H₇N", "bonded_neighbours_Å": {"H1": "N2 1.01"}, "bader_charges_e": {"H1": 0.34, "N2": -1.03}}, {"state": "HF", "formula": "HF", "bonded_neighbours_Å": {"H1": "F2 0.92"}, "bader_charges_e": {"H1": 0.72, "F2": -0.72}}, {"state": "the surface without its Ti atom and 4 F", "formula": "Ti₄₇O₈₄F₂₀", "other_starts_relaxed_by_dft_lie_higher_by_eV": [0.09, 0.11, 0.27], "bonded_neighbours_Å": {"F151": "Ti123 1.98, Ti141 2.00", "O138": "Ti121 1.79, Ti140 1.85", "O118": "Ti124 1.79, Ti108 1.86", "O131": "Ti123 1.77, Ti121 1.84", "Ti123": "O131 1.77, O111 1.88, O115 1.97, O130 2.08, F151 1.98, F147 1.98", "Ti124": "O114 1.78, O118 1.79, O129 1.93, O127 1.93, O135 2.14", "Ti140": "O120 1.80, O137 1.84, O138 1.85, O134 1.94, O128 2.07", "Ti141": "F148 1.76, F151 2.00, F144 2.04, O134 1.86, O130 1.89, O117 2.06"}, "gap_eV": {"r²SCAN+rVV10": 2.94, "HSE06-D3(BJ)": 4.1}, "dipole_e_Å": 0.5, "positions_Å": "O118 18.85 7.41 17.59; Ti123 9.31 3.95 18.30; Ti124 18.87 9.12 18.12; O131 7.54 3.99 18.49; O138 16.89 5.73 19.19; Ti140 15.12 6.24 19.05; Ti141 11.41 6.06 19.31; F151 9.44 5.80 19.01"}, {"state": "TiF₃(NMe₂)", "formula": "TiC₂H₆NF₃", "bonded_neighbours_Å": {"Ti1": "F3 1.76, F2 1.78, F4 1.78, N5 1.85"}, "bader_charges_e": {"Ti1": 2.3, "F2": -0.65, "F3": -0.64, "F4": -0.65, "N5": -1.2}, "homo_lumo_gap_eV": {"r²SCAN+rVV10": 3.28, "HSE06-D3(BJ)": 4.52}, "positions_Å": "Ti1 9.05 7.30 9.62; F2 10.09 6.01 8.96; F3 7.59 6.71 10.42; F4 10.06 8.29 10.69; N5 8.51 8.37 8.21; C6 7.18 8.83 7.87; C7 9.56 8.88 7.36; H8 6.92 8.54 6.84; H9 7.12 9.92 7.93; H10 6.44 8.40 8.55; H11 9.41 8.58 6.32; H12 10.54 8.50 7.68; H13 9.60 9.98 7.40"}, {"state": "TiF₄", "formula": "TiF₄", "bonded_neighbours_Å": {"Ti1": "F4 1.75, F5 1.75, F3 1.75, F2 1.75"}, "bader_charges_e": {"Ti1": 2.42, "F5": -0.61}}, {"state": "Ga(NMe₂)₃", "formula": "GaC₆H₁₈N₃", "bonded_neighbours_Å": {"Ga1": "N11 1.81, N20 1.81, N2 1.81"}, "bader_charges_e": {"Ga1": 1.65, "N20": -1.27}}, {"state": "GaF(NMe₂)₂", "formula": "GaC₄H₁₂N₂F", "bonded_neighbours_Å": {"Ga1": "F2 1.76, N3 1.79, N12 1.79"}, "bader_charges_e": {"Ga1": 1.75, "F2": -0.75, "N12": -1.28}}]}, "run_times": ["r²SCAN+rVV10 relaxation in our DFT code, with the learned potential PET-MAD choosing the steps, 11 runs (151 to 164 atoms): 128 to 849 s each on 16 vCPUs (AMD EPYC, AMD EPYC 9755, Intel Xeon).", "r²SCAN+rVV10 single point in our DFT code, with a search for lower electronic states, 11 runs (151 to 164 atoms): 358 to 2,250 s each on 16 vCPUs (AMD EPYC, AMD EPYC 9755, Intel Xeon, Intel Xeon 6975P-C, Intel Xeon Platinum 8488C).", "search for low forms with the learned potential PET-MAD and D3(BJ), 5 runs (151 to 164 atoms): 2,123 to 4,584 s each on 16 vCPUs (AMD EPYC, Intel Xeon).", "search for low forms with the learned potential PET-MAD and D3(BJ) (156 atoms): 3,564 s on 32 vCPUs (AMD EPYC).", "rev-vdW-DF2 single point in our DFT code, with a search for lower electronic states, 4 runs (151 to 164 atoms): 239 to 424 s each on 16 vCPUs (AMD EPYC, AMD EPYC 9755, Intel Xeon).", "RPBE single point in our DFT code, with a search for lower electronic states, 4 runs (151 to 164 atoms): 280 to 544 s each on 16 vCPUs (AMD EPYC, AMD EPYC 9755).", "HSE06-D3(BJ) single point in our DFT code, with a search for lower electronic states (156 atoms): 48 s on one H200.", "ωB97M-V single point in our DFT code, with a search for lower electronic states (156 atoms): 125 s on one H200.", "HSE06-D3(BJ) single point in our DFT code, with a search for lower electronic states, 3 runs (151 to 164 atoms): 55 to 70 s each on one H100.", "search for a molecule's low forms with the learned potential OrbMol-v2, 6 runs (2 to 28 atoms): 13 to 105 s each on 8 vCPUs (AMD EPYC, Intel Xeon).", "r²SCAN+rVV10 relaxation of a molecule in our DFT code, with the learned potential OrbMol-v2 choosing the steps, 6 runs (2 to 28 atoms): 12 to 100 s each on 16 vCPUs (AMD EPYC, Intel Xeon).", "r²SCAN+rVV10 single point of a molecule in our DFT code, with a search for lower electronic states, 4 runs (2 to 13 atoms): 32 to 112 s each on 8 vCPUs (AMD EPYC, Intel Xeon).", "rev-vdW-DF2 single point of a molecule in our DFT code, with a search for lower electronic states, 4 runs (2 to 13 atoms): 18 to 51 s each on 8 vCPUs (AMD EPYC, Intel Xeon).", "RPBE single point of a molecule in our DFT code, with a search for lower electronic states, 4 runs (2 to 13 atoms): 9 to 31 s each on 8 vCPUs (AMD EPYC).", "HSE06-D3(BJ) single point of a molecule in our DFT code, with a search for lower electronic states, 2 runs (2 to 10 atoms): 19 to 29 s each on 8 vCPUs (AMD EPYC).", "ωB97M-V single point of a molecule in our DFT code, with a search for lower electronic states, 2 runs (2 to 10 atoms): 66 to 83 s each on 8 vCPUs (AMD EPYC).", "ωB97M-V single point in our DFT code, with a search for lower electronic states, 2 runs (151 atoms): 136 to 137 s each on one H100.", "HSE06-D3(BJ) single point of a molecule in our DFT code, with a search for lower electronic states (13 atoms): 11 s on one H100.", "ωB97M-V single point of a molecule in our DFT code, with a search for lower electronic states (13 atoms): 19 s on one H100.", "HSE06-D3(BJ) single point of a molecule in our DFT code, with a search for lower electronic states, 3 runs (5 to 28 atoms): 11 to 15 s each on one H200.", "ωB97M-V single point of a molecule in our DFT code, with a search for lower electronic states, 3 runs (5 to 28 atoms): 10 to 29 s each on one H200.", "r²SCAN+rVV10 single point of a molecule in our DFT code, with a search for lower electronic states, 2 runs (20 to 28 atoms): 36 to 44 s each on 16 vCPUs (AMD EPYC).", "rev-vdW-DF2 single point of a molecule in our DFT code, with a search for lower electronic states, 2 runs (20 to 28 atoms): 24 s each on 16 vCPUs (AMD EPYC).", "RPBE single point of a molecule in our DFT code, with a search for lower electronic states, 2 runs (20 to 28 atoms): 15 to 16 s each on 16 vCPUs (AMD EPYC)."]}